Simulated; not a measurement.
{"series": "Core levels after a step on α-cristobalite SiO₂(101) with 4.9 single silanols per nm²: first CoCp₂ binds at O–H and loses Cp as CpH; and in this step HY replaces the grafted group's Cp with Y, releasing CpH", "what_changes": "the molecule HY", "about": "These values are gathered from the members' own records, and the series may have further members that aren't given here. A pair of members is compared in the methods that have both. The methods disagree on it if two put it in opposite orders, each by more than any stated margin, and it's otherwise too close to tell if one is within that margin. Signs are counted likewise. A percentage is null where the mean size is within the margin. Agreement between methods doesn't show that they're right.", "quantities": [{"quantity": "Co 2p3/2 binding energy from the clean face's vacuum level, in eV", "methods_and_checks": ["Plane-wave PAW DFT in VASP 6.6.1, as the difference of total energies with and without a core hole, corrected on a surface for the hole's periodic images. Each functional takes the same structure, which r²SCAN+rVV10 in our DFT code relaxed, mostly from a learned potential's proposal. Each element's binding energies are tied to one measured line, so the functionals' agreement on their size shows little, and it's their changes between members that test them. The runs have a frozen core, and on our test molecules r²SCAN's 2p shifts of Al, Si, P and S were on average 6 to 7% larger than all-electron PySCF's, by up to 0.6 eV, and some metals' were off by as large a share or more. A small shift whose initial- and final-state parts nearly cancel can be off by a larger one. A member with unlike atoms of an element gives the sort that its note names. Unless the quantity names an element, that atom can be of another element from one member to the next, as the one that binds comes first. Outside metals each face has its own zero, its vacuum level, so a change of binding energy between faces includes that of their potentials, and spectra wouldn't show it as it stands. Members can differ in their site and coverage, and their own records have the known errors."], "members": [{"member": "HCOOH", "note": "2p3/2 of Co in CHCoO2, bonded to 2 O and C, and to 2 O of the surface; its own record has a doubt; its sort is unchecked against measurements. Its energy was slow to settle, probably as electrons drifted into a level that the hole pulls down, so every functional's value may include some or all of that transfer.", "r²SCAN": 787.73, "HSE06": 789.0, "PBEsol": 786.88}, {"member": "H₂O₂", "note": "2p3/2 of Co in CoHO2, bonded to O, and to 2 O of the surface; its own record has a doubt; its sort is unchecked against measurements. Its energy was slow to settle, probably as electrons drifted into a level that the hole pulls down, so every functional's value may include some or all of that transfer.", "HSE06": 788.02, "PBEsol": 786.29}, {"member": "H₂S", "note": "2p3/2 of Co in CoHS, bonded to S, and to 2 O of the surface; its own record has a doubt; its sort is unchecked against measurements. Its energy was slow to settle, probably as electrons drifted into a level that the hole pulls down, so every functional's value may include some or all of that transfer.", "HSE06": 787.96, "PBEsol": 786.32}]}, {"quantity": "O 1s binding energy from the clean face's vacuum level, in eV", "methods_and_checks": ["Plane-wave PAW DFT in VASP 6.6.1, as the difference of total energies with and without a core hole, corrected on a surface for the hole's periodic images. Each functional takes the same structure, which r²SCAN+rVV10 in our DFT code relaxed, mostly from a learned potential's proposal. Each element's binding energies are tied to one measured line, so the functionals' agreement on their size shows little, and it's their changes between members that test them. The runs have a frozen core, and on our test molecules r²SCAN's 2p shifts of Al, Si, P and S were on average 6 to 7% larger than all-electron PySCF's, by up to 0.6 eV, and some metals' were off by as large a share or more. A small shift whose initial- and final-state parts nearly cancel can be off by a larger one. A member with unlike atoms of an element gives the sort that its note names. Unless the quantity names an element, that atom can be of another element from one member to the next, as the one that binds comes first. Outside metals each face has its own zero, its vacuum level, so a change of binding energy between faces includes that of their potentials, and spectra wouldn't show it as it stands. Members can differ in their site and coverage, and their own records have the known errors."], "members": [{"member": "HCOOH", "note": "1s of O in CHCoO2, bonded to C and Co; its sort is unchecked against measurements", "r²SCAN": 538.11, "HSE06": 538.14, "PBEsol": 538.13}, {"member": "H₂O₂", "note": "1s of O in CoHO2, bonded to H and O; its own record has a doubt; its sort is unchecked against measurements", "r²SCAN": 538.37, "HSE06": 538.61, "PBEsol": 538.29}], "agreement": {"margin": 0.1, "all methods": {"on_each_member's_sign": {"agree": 2, "disagree": 0}, "on_each_pair's_order": {"agree": 1, "disagree": 0}}, "HSE06 against r²SCAN": {"on_each_member's_sign": {"agree": 2, "disagree": 0}, "on_each_pair's_order": {"agree": 1, "disagree": 0}, "mean_difference": 0.135, "mean_absolute_difference_as_percent_of_the_mean_size": 0.0, "mean_absolute_difference_in_changes_between_members_as_percent_of_their_mean_size": 80.8}, "PBEsol against r²SCAN": {"on_each_member's_sign": {"agree": 2, "disagree": 0}, "on_each_pair's_order": {"agree": 1, "disagree": 0}, "mean_difference": -0.03, "mean_absolute_difference_as_percent_of_the_mean_size": 0.0, "mean_absolute_difference_in_changes_between_members_as_percent_of_their_mean_size": 38.5}}}, {"quantity": "shift from the substrate's own line, of a surface atom that the species has changed, in eV", "methods_and_checks": ["Plane-wave PAW DFT in VASP 6.6.1, as the difference of total energies with and without a core hole, corrected on a surface for the hole's periodic images. Each functional takes the same structure, which r²SCAN+rVV10 in our DFT code relaxed, mostly from a learned potential's proposal. Each element's binding energies are tied to one measured line, so the functionals' agreement on their size shows little, and it's their changes between members that test them. The runs have a frozen core, and on our test molecules r²SCAN's 2p shifts of Al, Si, P and S were on average 6 to 7% larger than all-electron PySCF's, by up to 0.6 eV, and some metals' were off by as large a share or more. A small shift whose initial- and final-state parts nearly cancel can be off by a larger one. A member with unlike atoms of an element gives the sort that its note names. Unless the quantity names an element, that atom can be of another element from one member to the next, as the one that binds comes first. Outside metals each face has its own zero, its vacuum level, so a change of binding energy between faces includes that of their potentials, and spectra wouldn't show it as it stands. Members can differ in their site and coverage, and their own records have the known errors."], "members": [{"member": "HCOOH", "note": "1s of surface O bonded to Si, and to Co of the species; its sort is unchecked against measurements", "r²SCAN": -1.76, "HSE06": -1.78, "PBEsol": -1.63}, {"member": "H₂O₂", "note": "1s of surface O bonded to Si, and to Co of the species; its own record has a doubt; its sort is unchecked against measurements", "r²SCAN": -1.79, "HSE06": -1.75, "PBEsol": -1.71}, {"member": "H₂S", "note": "1s of surface O bonded to Si, and to Co of the species; its sort is unchecked against measurements", "r²SCAN": -1.88, "HSE06": -1.87, "PBEsol": -1.8}], "agreement": {"margin": 0.1, "all methods": {"on_each_member's_sign": {"agree": 3, "disagree": 0}, "on_each_pair's_order": {"agree": 0, "disagree": 0, "too_close_to_tell": 3}}, "HSE06 against r²SCAN": {"on_each_member's_sign": {"agree": 3, "disagree": 0}, "on_each_pair's_order": {"agree": 0, "disagree": 0, "too_close_to_tell": 3}, "mean_difference": 0.01, "mean_absolute_difference_as_percent_of_the_mean_size": 1.3, "mean_absolute_difference_in_changes_between_members_as_percent_of_their_mean_size": null}, "PBEsol against r²SCAN": {"on_each_member's_sign": {"agree": 3, "disagree": 0}, "on_each_pair's_order": {"agree": 1, "disagree": 0, "too_close_to_tell": 2}, "mean_difference": 0.0967, "mean_absolute_difference_as_percent_of_the_mean_size": 5.3, "mean_absolute_difference_in_changes_between_members_as_percent_of_their_mean_size": null}}}]}